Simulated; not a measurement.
{"formula": "Sc2TiB6", "space_group": "P6/mmm", "property": "relaxed structure and formation energy", "method": {"name": "r²SCAN", "program": "dft", "known_error": "On alloys and other crystals with few anions or none in our tests, it missed measured formation enthalpies by 0.05 eV per atom and volumes by 1.5% on average. Its competing phases and elements may have used any of our builds. Put on one zero, their energies agreed within 0.13 meV per atom in nine of ten, but about one magnetic run in fifty ended in another state."}, "notes": ["A learned potential took the relaxation's first steps, and DFT finished it. No distortion of lower symmetry was looked for, except any that an order of spins or orbitals brings, so the crystal may be unstable against one.", "The hull is built from a list of measured and predicted phases of these elements, in the same method. Most of those were relaxed by a learned potential and then loosely by DFT, which in a few left the potential's cell as it was.", "In our tests the cohesive energies of 22 transition metals missed by 0.4 eV per atom on average, and a compound carries its elements' errors in proportion.", "The states at the Fermi level are averaged over about 0.1 eV.", "The formation energy is relative to hcp Sc (ferromagnetic in r²SCAN, unlike the real metal; the moments lower that metal by about 40 meV per Sc atom), ω-Ti (lower in r²SCAN than its usual form) and α-rhombohedral B.", "Our list of phases has no other structure of this formula, so none was compared."], "values": {"formation_energy_eV_per_atom": -0.958, "energy_above_hull_meV_per_atom": 16, "cohesive_energy_eV_per_atom": 6.5, "band_gap_eV": 0.0, "states_at_fermi_level_per_eV_per_atom": 0.27, "unenhanced_sommerfeld_coefficient_mJ_per_K2_per_mol_of_atoms": 0.64, "density_g_per_cm3": 3.93, "volume_Å3_per_atom": 9.51, "magnetic_order": "none", "dimensions_of_bonding": 3, "is_polar": false, "nearest_neighbours_Å": {"B–B": 1.76, "Ti–B": 2.46, "Sc–B": 2.49}, "neighbours": {"Sc": "12 B at 2.49 Å, 5 Sc (3 at 3.10 and 2 at 3.42 Å) and 3 Ti at 3.10 Å", "Ti": "12 B at 2.46 Å, 6 Sc at 3.10 Å and 2 Ti at 3.42 Å", "B": "3 B (2 at 1.76 and 1 at 1.85 Å), 2 Ti at 2.46 Å and 4 Sc at 2.49 Å"}, "lowest_mixture_of_other_formulas": [{"formula": "ScB2", "space_group": "P6/mmm", "share_of_atoms": 0.667, "formation_energy_eV_per_atom": -0.903, "structure_is_from": "the Materials Project"}, {"formula": "TiB2", "space_group": "P6/mmm", "share_of_atoms": 0.333, "formation_energy_eV_per_atom": -1.115, "structure_is_from": "the Materials Project"}], "energy_above_that_mixture_meV_per_atom": 16}, "structure": {"cell": {"a": 5.375, "c": 3.419}, "sites": [["Sc", "2c", "1/3", "2/3", 0], ["Ti", "1a", 0, 0, 0], ["B", "6k", 0.3283, 0, 0.5]], "relaxed_in": "r²SCAN", "before_relaxation": {"source": "a calculated one from the Alexandria database", "space_group": "P6/mmm", "cell": {"a": 5.38, "c": 3.423}, "sites": [["Sc", "2c", "1/3", "2/3", 0], ["Ti", "1a", 0, 0, 0], ["B", "6k", 0.3282, 0, 0.5]]}}, "notes_on_the_results": {"notes": ["The relaxed crystal is itself among the listed phases, one from Alexandria.", "No lower state came from starting with parallel or opposed spins.", "Its electrons could fill whole bands, but these overlap the next by at least 1.36 eV."]}, "run_times": {"relaxation_and_ground_state": ["The learned potential PET-MAD, first guess at the structure, which DFT may not use (9 atoms): 15 s on 4 vCPUs (Intel Xeon).", "r²SCAN single point, 8 runs: from 5 s (9 atoms, 175 k-points, spin-polarised) to 11 s (18 atoms, 245 k-points, spin-polarised, light settings) on 4 vCPUs (AMD EPYC), summing to 63 s.", "r²SCAN single point, 2 runs (18 atoms, 240 k-points, spin-polarised, light settings): 8 to 9 s each on 16 vCPUs (AMD EPYC).", "r²SCAN relaxation (9 atoms, 539 k-points, 6 steps): 10 s on 4 vCPUs (AMD EPYC).", "r²SCAN relaxation (9 atoms, 1,215 k-points, 4 steps): 8 s on 16 vCPUs (AMD EPYC).", "r²SCAN single point with band energies (9 atoms, 768 k-points, bands at 204 k-points): 11 s on 4 vCPUs (AMD EPYC).", "Together these used 13 vCPU-minutes."]}}